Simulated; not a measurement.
{"formula": "Y2AuO2", "space_group": "I4/mmm", "property": "Mössbauer parameters", "of": {"nucleus": "197Au"}, "method": {"name": "r²SCAN", "program": "dft", "known_error": "Those of linear gold(I) were 11 to 38% too small, and those of square-planar gold(III) up to 1.9 mm/s off, most of all where the measured one is near zero."}, "notes": ["Spin–orbit coupling is left out, which can move the gradients at and beside Au. In our tests it moved some heavy elements' by next to nothing, and Bi's in Bi₂Se₃ by over half.", "The line was fitted to shifts from −1.47 to +2.45 mm/s, so one outside that range may be further off."], "structure": {"cell": {"a": 3.865, "c": 11.898}, "sites": [["Y", "4e", 0, 0, 0.3425], ["Au", "2a", 0, 0, 0], ["O", "4d", 0, 0.5, 0.25]], "relaxed_in": "r²SCAN", "starting_structure": "a calculated one from the Alexandria database"}, "values": {"sites": {"Au": {"isomer_shift_mm_per_s": null, "quadrupole_splitting_mm_per_s": 3.82, "Vzz_1e21_V_per_m2": 36.0, "asymmetry": 0, "Vzz_axis": "along c"}}}, "ground_state": {"method": "r²SCAN", "program": "dft", "energy_above_hull_meV_per_atom": 49, "magnetic_order": "none"}, "notes_on_the_results": {"notes": ["The parameters are for atoms at rest. Velocities are for the γ ray of 77.3 keV. The splitting has the sign of eQVzz, for the ground level's tabulated quadrupole moment Q of +547 mb (Stone, IAEA, INDC(NDS)-0833, 2021).", "At Au the isomer shift comes out as +6.46 mm/s.", "By Löwdin's projections in the DFT code, Au's d orbitals hold 9.74 electrons, and dxy + dx²−y² − (dxz + dyz)/2 − dz² is −0.02, with z along the axis of Vzz. These counts move charge from anions to cations, so they compare only between sites with like neighbours, and to about 0.03 electron. A positive imbalance makes Vzz more positive, but uneven p orbitals, which aren't counted, often outweigh it.", "The isomer shift is against a source in Pt, from the density at the nucleus by a straight line that is fitted to the measured shifts of 12 sites. It misses those by nearly a fifth of their range, so the shift isn't given as a value."]}, "run_times": {"this_property": ["r²SCAN single point with electric field gradients (5 atoms, 4,608 k-points): 37 s on 4 vCPUs (Intel Xeon).", "r²SCAN single point with electric field gradients on a coarser k-mesh as a check (5 atoms, 2,304 k-points): 12 s on 4 vCPUs (Intel Xeon).", "r²SCAN single point (5 atoms, 972 k-points): 9 s on 4 vCPUs (AMD EPYC).", "Together these used 3.9 vCPU-minutes."]}}